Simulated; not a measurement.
{"formula": "Na3NdSc2Te6", "space_group": "C2/m", "property": "point defect", "of": {"defect": "N on Te's site", "site": ["Te", "8j", 0.2468, 0.1761, 0.2702]}, "method": {"name": "r²SCAN+rVV10 supercell at one k-point, searched from several starting structures in PBEsol, corrected for its size, and set against HSE06's band edges", "program": "VASP 6.6.1, with our DFT code for the band edges and the permittivity, and pydefect 0.10.1 for the correction", "known_error": "Twenty-four acceptors' levels were 0.26 eV from measured ones on average, and mostly too deep; formation energies were 0.5 eV off for Schottky and Frenkel pairs, nearly all in halides, and a like calculation of neutral oxygen vacancies was 0.8 eV off."}, "notes": ["Charges from +1 to −1 were calculated, in a supercell of 48 atoms whose images lie 11.7 Å apart. There, at one mean-value k-point, away from Γ, VASP relaxed eleven defect structures with PBEsol, and then, with r²SCAN+rVV10, the best at each charge that the defect held. A relaxation stops, often at its first step in the second functional, once it is predicted to gain under 4 meV more in the first or 8 meV in the second, and that gain is counted. One that runs out of steps may have up to 50 meV left. The size correction (after Kumagai and Oba) uses a static permittivity of 10.4 to 19.8 by axis. Of two sites it is on the one that is lowest at a charge of −1, by 0.16 eV in PBEsol. Its other charges were started only there, and on another site its levels may differ.", "N₂ is taken as no richer than at 1000 K and 1 bar, and all else is at 0 K.", "Only the nearest neighbours are listed, so longer bonds may be left out.", "The remaining notes are on the crystal's structure and ground state.", "Nd is calculated as trivalent, with its 4f electrons held in the core, so their moment and levels are left out. Its PAW file is pslibrary's, regenerated with an added f projector that was set by agreement with VASP.", "Without spin–orbit coupling, a narrow gap in r²SCAN+rVV10 of a compound of Sb, Te, Hg or Tl can be too wide as well as too narrow.", "With spin–orbit coupling a gap in r²SCAN+rVV10 is usually too narrow, so it needn't be nearer the real one than the gap without.", "The ground state's values with spin–orbit coupling are our DFT code's without it, plus the changes that VASP finds in r²SCAN, since our DFT code can't add it with our PAW files that hold 4f electrons in the core."], "caution": "The crystal's structure or ground state is in some doubt; see the notes after the results.", "values": {"host_band_gap_eV": 1.52, "stable_charges": [0, -1], "transition_levels": [{"charges": "0/-1", "above_valence_band_eV": 0.02, "below_conduction_band_eV": 1.49, "kind": "shallow acceptor"}], "formation_energy_with_fermi_level_at_valence_band_top_eV": {"+1": 2.94, "0": 2.35, "-1": 2.37}, "formation_energy_with_fermi_level_in_mid_gap_eV": 1.61, "growth_for_these_energies": {"favours_the_defect": "most", "chemical_potentials_from_elements_at_0_K_eV": {"N": -1.03, "Te": -0.33}, "in_equilibrium_with": ["the phases into which the crystal would decompose, in its place", "N₂ gas at 1000 K and 1 bar", "solid NaScTe₂ (structure by analogy)", "solid ScN from the Materials Project", "solid Na₂Te from the Materials Project"]}}, "structure": {"cell": {"a": 7.481, "b": 12.965, "c": 7.824, "beta": 108.7}, "sites": [["Na", "2a", 0, 0, 0], ["Na", "4g", 0, 0.3402, 0], ["Nd", "2d", 0, 0.5, 0.5], ["Sc", "4h", 0, 0.1679, 0.5], ["Te", "4i", 0.2237, 0, 0.7283], ["Te", "8j", 0.2468, 0.1761, 0.2702]], "relaxed_in": "r²SCAN+rVV10", "starting_structure": "a calculated one from the Alexandria database"}, "ground_state": {"method": "r²SCAN+rVV10", "program": "our DFT code", "energy_above_hull_meV_per_atom": 12, "magnetic_order_without_4f_moments": "none"}, "notes_on_the_results": {"notes": ["Aligned by the mean electrostatic potential, HSE06's valence-band top lies 0.20 eV below r²SCAN+rVV10's, and its conduction-band bottom 0.22 eV above r²SCAN+rVV10's, whose gap is 1.10 eV with the supercell's settings. These values leave out spin–orbit coupling, which narrows the ground state's gap by 0.28 eV. The 4f electrons of Nd are held in the core, so any band edge, level or trapping that they would bring is left out. Unless it is said below, a deep level stays put while those edges move, so its depth changes by that edge's shift.", "The level (0/−1) is shallow: no deeper state of its hole was found by a search that began in PBEsol, and a hydrogen-like model with a calculated band mass of 0.44 free-electron masses binds it by roughly 0.024 eV. No positive state was found to be stable in the gap (though the crossing (+1/−1) lies only 0.28 eV inside the valence band).", "At a charge of −1, it has 2 Sc at 2.01 Å and 1 Nd at 2.32 Å, where Te had 2 Sc at 2.96 Å, 1 Nd at 3.14 Å and 3 Na at 3.15 to 3.27 Å (of which 3 Na are now 3.88 to 4.23 Å away), and lies 1.1 Å off the site.", "At a charge of +1 it or the atoms near it can rearrange, but the best such structure that was found misses being stable by 0.59 eV where it comes nearest: it has 2 Sc at 2.16 Å, 1 Te at 2.19 Å and 1 Nd at 2.69 Å, where Te had 2 Sc at 2.96 Å, 1 Nd at 3.14 Å and 3 Na at 3.15 to 3.27 Å (of which 3 Na are now 4.21 to 4.98 Å away), and lies 1.8 Å off the site.", "These energies put the crystal 12 meV per atom above its competing phases of other formulas, which is within the functional's error, so it is taken as level with them, which narrows the chemical potentials' range or fixes them.", "The remaining notes are on the crystal's structure and ground state.", "The ground state's band edges weren't searched for again with spin–orbit coupling, so its gap with that may be too wide."]}, "run_times": {"this_property": ["Our DFT code, r²SCAN single point, 2 runs (12 atoms): 13 s (3×3×3 k-mesh) and 31 s (108 k-points) on 4 vCPUs (Intel Xeon).", "Our DFT code, r²SCAN single point with band energies (12 atoms, 3×3×3 k-mesh, bands at 69 k-points): 12 s on 16 vCPUs (Intel Xeon).", "Our DFT code, r²SCAN single point with band energies, 3 runs (12 atoms): from 18 s (3×3×3 k-mesh, bands at 15 k-points) to 25 s (3×3×3 k-mesh, bands at 32 k-points) on 4 vCPUs (Intel Xeon), summing to 62 s.", "Our DFT code, HSE06 single point with band energies (12 atoms, 45 k-points, bands at 4 k-points): 3.9 min on 16 vCPUs (Intel Xeon).", "Our DFT code, r²SCAN DFPT Γ-point phonons, permittivity and Born charges with their ground state (12 atoms, 45 k-points, 96-point k-mesh for the field's response in a reduced basis): 13 min on 16 vCPUs (AMD EPYC).", "Our DFT code, r²SCAN DFPT permittivity and Born charges with their ground state (12 atoms, 180 k-points, 640-point k-mesh for the field's response in a reduced basis): 23 min on 16 vCPUs (Intel Xeon).", "pydefect, finite-size charge corrections, 10 runs: 2 to 6 s each on 4 vCPUs, summing to 34 s.", "Its runs, timed or not, include those on the perfect crystal, and any on an element, but not those behind its hull of competing phases."]}}